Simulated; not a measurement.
{"formula": "NbB", "space_group": "Pnma", "property": "plasma frequency and Fermi velocity", "method": {"name": "r²SCAN", "program": "The DFT code and BoltzTraP2 26.3.1", "known_error": "In our tests on 28 metals, its plasma frequencies missed the measured ones by 13% in the median and were mostly too high, most of all in the magnets Fe and FeSn, at 1.7 and 2.6 times the measured."}, "notes": ["BoltzTraP2 interpolated the bands from 924 irreducible k-points. The sums over the Fermi surface are at 300 K, without spin–orbit coupling. The plasma frequency is Drude's, unscreened. All electrons are taken to have one mean free path λ, which isn't calculated. Correlations that make electrons heavier are left out."], "values": {"plasma_frequency_eV": 4.1, "rms_fermi_velocity_1e5_m_per_s": 6.02, "resistivity_times_mean_free_path_1e-16_ohm_m2": 18.6, "lowest_plasma_frequency_eV": 3.64, "highest_plasma_frequency_eV": 4.58, "resistivity_times_mean_free_path_along_best_axis_1e-16_ohm_m2": 15.9, "resistivity_times_mean_free_path_along_worst_axis_1e-16_ohm_m2": 22.7}, "structure": {"cell": {"a": 6.145, "b": 3.175, "c": 4.69}, "sites": [["Nb", "4c", 0.1747, 0.25, 0.1234], ["B", "4c", 0.0317, 0.25, 0.6004]], "relaxed_in": "r²SCAN", "starting_structure": "a calculated one from the Alexandria database"}, "ground_state": {"method": "r²SCAN", "program": "dft", "energy_above_hull_meV_per_atom": 5, "magnetic_order": "none"}, "notes_on_the_results": {"notes": ["The plasma frequency is 4.58 eV along c, 4.02 along a and 3.64 along b, with a root mean square of 4.10. On their own k-mesh, these sums have 0.20 states per eV and atom at the Fermi level.", "The resistivity times λ is 15.9 × 10⁻¹⁶ Ω m² along c, 18.4 along a and 22.7 along b, with a harmonic mean of 18.6.", "The remaining notes are on the crystal's structure and ground state.", "The crystal lies 5 meV per atom above another structure of this formula, a measured one (COD 1511254) in space group Cmcm."]}, "run_times": {"this_property": ["r²SCAN single point with band energies (8 atoms, 500 k-points, bands at 156 k-points): 13 s on 4 vCPUs (AMD EPYC).", "r²SCAN single point with band energies, 4 runs (8 atoms, 500 k-points): from 7 s (bands at 320 k-points) to 9 s (bands at 924 k-points) on 16 vCPUs (AMD EPYC), summing to 31 s.", "BoltzTraP2, band interpolation and Boltzmann transport, 3 runs (8 atoms, 6 bands): from 7 s (378 irreducible k-points) to 12 s (924 irreducible k-points) on 4 vCPUs (Intel Xeon), summing to 27 s.", "Together these used 11 vCPU-minutes."]}}